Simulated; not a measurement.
{"formula": "BaMg2Bi2", "space_group": "I4/mmm", "property": "spin–orbit splittings at the band edges", "method": {"name": "r²SCAN with spin–orbit coupling", "program": "dft", "known_error": "In our tests on 11 semiconductors with no atom heavier than tellurium, r²SCAN's split-off energies were typically 5% under the measured ones (in Carrier and Wei, arXiv:cond-mat/0403409), while its gaps are usually too narrow, and its spin splittings have had only one test against measurement (Sakano et al., arXiv:1205.3005)."}, "notes": ["The bands, and so the gap, were made self-consistent with spin–orbit coupling, with no atom moved.", "The crystal has an inversion, which with time reversal keeps every level twofold, so no band's spins are split.", "Coordinates of k are in the reciprocal axes of the conventional cell.", "The remaining notes are on the crystal's structure and ground state.", "The ground state's two gaps alone don't show whether spin–orbit coupling has inverted the bands.", "Without spin–orbit coupling, the gap in r²SCAN+rVV10 of a compound of Pb, Bi or Po can be far wider than the real one, as it is in PbTe and Bi₂Te₃.", "With spin–orbit coupling a gap in r²SCAN+rVV10 is usually too narrow, unless the bands are inverted, so it needn't be nearer the real one than the gap without."], "caution": "Some of these results are doubtful; see the notes after them.", "values": {"r²SCAN_gap_without_the_coupling_eV": 0.48, "r²SCAN_gap_with_the_coupling_eV": 0.1, "valence_top_at": "Γ", "conduction_bottom_at": "zone-boundary point k = (0, 0, 1)", "valence_spin_splitting_meV": 0, "valence_spin_splitting_coefficient_α_eV_Å": 0, "conduction_spin_splitting_meV": 0, "conduction_spin_splitting_coefficient_α_eV_Å": 0}, "structure": {"cell": {"a": 4.625, "c": 14.981}, "sites": [["Ba", "2a", 0, 0, 0], ["Mg", "4d", 0, 0.5, 0.25], ["Bi", "4e", 0, 0, 0.372]], "relaxed_in": "r²SCAN+rVV10", "starting_structure": "a calculated one from the Alexandria database"}, "ground_state": {"method": "r²SCAN+rVV10", "program": "dft", "energy_above_hull_meV_per_atom": 21, "magnetic_order": "none"}, "notes_on_the_results": {"notes": ["In so narrow a gap the coupling may have inverted the bands, which this calculation doesn't check.", "Without the coupling, the valence edge at Γ has three levels within 597 meV. With it, the second pair of levels there lies 405 meV lower than the first, and the third 1.79 eV lower. The closest fit to one threefold level has a split-off energy of 1.52 eV. That doesn't count as a value, since levels so far apart may be unrelated, and fit by chance.", "Without the coupling, the conduction edge isn't a threefold level that lies clear of the other bands, so it gets no split-off energy.", "The remaining notes are on the crystal's structure and ground state.", "The crystal lies 21 meV per atom above another structure of this formula, a measured one (COD 7221204) in space group P-3m1."]}, "run_times": {"this_property": ["r²SCAN single point, 2 runs (5 atoms): 5 s (75 k-points) and 6 s (243 k-points) on 4 vCPUs (AMD EPYC).", "r²SCAN single point with band energies, 4 runs (5 atoms, 147 k-points): from 6 s (bands at 11 k-points) to 14 s (bands at 88 k-points) on 4 vCPUs (AMD EPYC), summing to 34 s.", "r²SCAN+SOC single point with band energies (5 atoms, 100 k-points, with a search for the band edges over many further k-points): 7 s on 16 vCPUs (Intel Xeon).", "Together these used 4.9 vCPU-minutes."]}}